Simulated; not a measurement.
{"formula": "FePt2O6", "space_group": "P-31m", "property": "lattice thermal conductivity", "of": {"temperature_K": 300}, "method": {"name": "the phonons' Boltzmann equation with three-phonon, four-phonon and isotope scattering but none by electrons or spins, and wave-like tunnelling between branches, on forces from r²SCAN", "program": "The DFT code, phono3py 4.13 and FourPhonon 1.3, with our own scripts for the force constants", "known_error": "In our test on six metals, against the lattice's part in published calculations that have the electrons' scattering, three came within 15% and three were about 2 to 4 times too high, and four carbides and nitrides that we checked for their high values were 4 to 9 times too high."}, "notes": ["The crystal is taken as perfectly ordered, and any mixing of its elements on one kind of site, as in a solid solution, would usually lower the conductivity, and greatly if their masses differ widely.", "The conductivity is a mean over directions, for the perfect lattice as it is at 0 K, whether or not that survives to this temperature.", "The force constants were fitted to the forces in 52 randomly displaced supercells, without the long-range forces of Born charges, which need a gap.", "In r²SCAN the crystal has no gap, or one of under 0.1 eV. Heat that electrons carry, which is most of a good metal's, is left out, and so is their scattering of phonons. In our test, InAs, InSb and black phosphorus, whose calculated gaps are under 0.1 eV, came within 13% of their measured conductivities. Cu, TiC and θ-TaN came within 15% of the lattice's part in published calculations that have that scattering, but W was 4 times as high. Al was about 2 to 3.5 times as high as published even without it. TiN, HfN, TaC and NbC, which were checked for their high values, were 4 to 9 times as high as published lattice parts.", "The strongest bonds set the cubic forces' share, which says little of a loosely held atom.", "The carriers' medians are weighted by the heat that each mode carries, and that of the free path needn't be the product of the other two. These medians follow whichever modes still carry the heat, so more scattering can raise them.", "Branches are counted from the lowest at each wavevector.", "The phonons' mesh has 1,053 wavevectors, and a listed mode's share of the heat is that of all its equivalent wavevectors together. The modes nearest Γ also stand for the longer waves that the mesh misses, so their shares, and those of the lowest frequencies, depend on the mesh.", "Tunnelling between branches is in the conductivity, and is left out of the shares of the heat and of the medians.", "The heat capacity and the diffusivity too are the vibrations' alone.", "The supercells' electrons are smeared by 0.2 eV, which weakens any anomaly that comes from the Fermi surface.", "Wavevectors q are in the reciprocal axes of the conventional cell.", "The values leave out spin–orbit coupling.", "The remaining notes are on the crystal's structure and ground state.", "Without a U, r²SCAN can turn an insulating oxide or halide with moments into a metal.", "r²SCAN can give a metal moments that are too large, or that the real one lacks, and can choose the wrong order."], "caution": "Some of these results are doubtful; see the notes after them.", "structure": {"cell": {"a": 5.107, "c": 4.249}, "sites": [["Fe", "1a", 0, 0, 0], ["Pt", "2d", "1/3", "2/3", 0.5], ["O", "6k", 0.34, 0, 0.251]], "relaxed_in": "r²SCAN", "starting_structure": "a calculated one from the Alexandria database"}, "values": {"conductivity_W_per_m_K": 9.7, "conductivity_by_axis_W_per_m_K": {"a": 11, "b": 11, "c": 6.3}, "isotopically_pure_conductivity_W_per_m_K": 9.8, "conductivity_in_100_nm_grains_W_per_m_K": 7.2, "conductivity_by_axis_within_one_100_nm_grain_W_per_m_K": {"a": 8.5, "b": 8.5, "c": 4.5}, "frequency_below_which_heat_is_carried_in_100_nm_grains_cm-1": {"50%": 104, "90%": 317}, "percent_of_heat_by_the_lowest_three_branches_in_100_nm_grains": 65, "lattice_thermal_diffusivity_mm2_per_s": 3.4, "isochoric_heat_capacity_MJ_per_m3_K": 2.9, "heat_carriers": {"median_free_path_nm": 26, "median_speed_km_per_s": 2.5, "median_lifetime_ps": 10, "percent_of_heat_capacity_that_carries_half_the_heat": 3.0}, "frequency_below_which_heat_is_carried_cm-1": {"50%": 91, "90%": 280}, "percent_of_heat_by_frequency_cm-1": {"0 to 50": 17, "50 to 100": 40, "100 to 150": 21, "150 to 200": 8, "200 to 250": 2, "250 to 300": 2, "300 to 350": 4, "350 to 400": 1, "over 400": 4}, "percent_of_heat_by_branch": {"1": 23, "2": 21, "3": 28, "4": 9, "5": 3, "6": 1, "7 to 27": 15}, "modes_that_carry_the_most_heat": [{"branch": 3, "at": "q = (1/9, 0, 0)", "equivalent_wavevectors": 6, "frequency_cm-1": 50, "speed_km_per_s": 5.8, "lifetime_ps": 22, "percent_of_heat": 3.8}, {"branch": 3, "at": "q = (1/9, 0, 1/13)", "equivalent_wavevectors": 12, "frequency_cm-1": 59, "speed_km_per_s": 5.5, "lifetime_ps": 12, "percent_of_heat": 3.0}, {"branch": 3, "at": "q = (0, 0, 1/13)", "equivalent_wavevectors": 2, "frequency_cm-1": 28, "speed_km_per_s": 4.6, "lifetime_ps": 110, "percent_of_heat": 2.8}, {"branch": 1, "at": "q = (1/9, 0, 1/13)", "equivalent_wavevectors": 12, "frequency_cm-1": 27, "speed_km_per_s": 2.8, "lifetime_ps": 33, "percent_of_heat": 2.1}, {"branch": 2, "at": "q = (1/9, 0, 0)", "equivalent_wavevectors": 6, "frequency_cm-1": 30, "speed_km_per_s": 3.5, "lifetime_ps": 27, "percent_of_heat": 1.7}, {"branch": 1, "at": "q = (2/9, −1/9, 2/13)", "equivalent_wavevectors": 6, "frequency_cm-1": 51, "speed_km_per_s": 3.0, "lifetime_ps": 53, "percent_of_heat": 1.5}, {"branch": 2, "at": "q = (1/9, 0, 1/13)", "equivalent_wavevectors": 12, "frequency_cm-1": 31, "speed_km_per_s": 3.2, "lifetime_ps": 17, "percent_of_heat": 1.4}, {"branch": 2, "at": "q = (2/9, −1/9, 1/13)", "equivalent_wavevectors": 6, "frequency_cm-1": 51, "speed_km_per_s": 3.1, "lifetime_ps": 42, "percent_of_heat": 1.3}], "heat_capacity_weighted_anharmonic_linewidth_percent_of_frequency": 1.1, "cubic_forces_at_classical_thermal_displacements_percent_of_harmonic": 13, "four_phonon_percent_of_heat_carrying_phonons_scattering": 7, "tunnelling_percent_of_conductivity": 2}, "ground_state": {"method": "r²SCAN", "program": "dft", "energy_above_hull_meV_per_atom": 101, "magnetic_order": "ferrimagnetic"}, "notes_on_the_results": {"notes": ["The forces are those of the ferrimagnetic state that was calculated, at 0 K. Its spins then have less symmetry than the crystal, so the fit averages the force constants over their domains, and misses the harmonic forces by 2.3%. Heat that the spins carry is left out, and so is their scattering of phonons. That scattering would lower the lattice's part, above all where the spins are disordered.", "The conductivity would be 9% higher without four-phonon scattering, and unchanged in the relaxation-time approximation.", "Our own correction for the longest sound waves, which phono3py's mesh samples poorly, gives 7% of the conductivity.", "The grains' walls are taken to scatter every phonon. The conductivity in grains includes 0.24 W/(m K) of tunnelling, which was calculated again with the walls' scattering added to the modes' widths. The values by axis within one grain include tunnelling.", "By the fitted force constants, the lowest optical mode at Γ is 162 cm⁻¹, moving the atoms mostly along c, with 93% of its kinetic energy on Pt; and the lowest mode of the waves that double the cell, at A, is 84 cm⁻¹, moving the atoms mostly perpendicular to c, with 84% of its kinetic energy on Pt and 16% on O. A mode can be low because its atoms are heavy, so these shares needn't show which atom is held most loosely.", "A separate calculation of its harmonic spectrum, by frozen waves, found no imaginary mode at its own wavevectors.", "The remaining notes are on the crystal's structure and ground state.", "The Fe ions lie on a symmetry axis and, by a rough count from the net moment, may have their d level partly filled. Uniform strains that split it led to no clearly lower state, but no run started from a Jahn–Teller distortion that alternates from ion to ion. So r²SCAN could have missed a gap that needs such a distortion, or an order of the orbitals or charges.", "Spin–orbit coupling takes the ground state's density of states at the Fermi level from 0.43 to 0.65 per eV per atom. So large a change may come from a sharp peak, and is then unreliable."]}, "run_times": {"this_property": ["Drawing of randomly displaced supercells: 2 s on 4 vCPUs (AMD EPYC).", "r²SCAN single point, 56 runs (spin-polarised): from 47 s (54 atoms, 3×3×3 k-mesh) to 6.8 min (90 atoms, 30 k-points) on 16 vCPUs, summing to 2.4 h.", "phono3py and FourPhonon, phonon Boltzmann transport with three-phonon scattering and randomly sampled four-phonon processes, after a fit of force constants to given forces (9 atoms, 1,053 three-phonon q-points): 3.4 min on 16 vCPUs (AMD EPYC).", "Together these used 39 vCPU-hours."]}}